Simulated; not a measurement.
{"formula": "Mn2O(PO4)", "space_group": "C2/c", "property": "refractive index and optical absorption", "method": {"name": "r²SCAN+U by independent particles, moved to HSE06's gap, without excitons, local fields, phonons or spin–orbit coupling", "program": "dft", "known_error": "We have no test on magnets, and in our tests on 54 other crystals with direct gaps over 1.2 eV, it missed the refractive index measured below the gap by 3% on average."}, "notes": ["The onsets share the error of HSE06's gap. In our tests on 44 magnetic insulators of 3d metals, HSE06 missed the measured gap, mostly an edge of absorption, by 0.7 eV on average, and was usually too wide.", "The remaining notes are on the crystal's structure and ground state.", "In our tests on oxides of divalent Mn or Ni, the gap in r²SCAN with a U was mostly too narrow, by up to 1.8 eV.", "r²SCAN+U can choose the wrong magnetic order, or give one to a crystal that really has none."], "caution": "Some of these results are doubtful; see the notes after them.", "values": {"refractive_index_at_long_wavelengths": 1.96, "electronic_permittivity": 3.85, "refractive_index_at_589_nm": 2.51, "refractive_index_at_589_nm_by_polarisation": {"at 14° from a": 1.91, "along b": 2.38, "at 17° from c": 3.25}, "birefringence_at_long_wavelengths": 0.317, "birefringence_at_589_nm": 1.338, "abbe_number": null, "onset_of_direct_absorption_at_1_per_μm_eV": 2.1, "onset_above_band_gap_eV": 0.11, "onset_of_direct_absorption_at_10_per_μm_eV": 2.18, "direct_absorption_at_589_nm_per_μm": 2.8, "efficiency_of_an_ideal_solar_cell_0.5_μm_thick_by_direct_absorption_percent": 18.8}, "structure": {"cell": {"a": 8.055, "b": 7.564, "c": 7.064, "beta": 120.86}, "sites": [["Mn", "4a", 0, 0, 0], ["Mn", "4c", 0.25, 0.25, 0], ["P", "4e", 0, 0.369, 0.25], ["O", "4e", 0, 0.9008, 0.25], ["O", "8f", 0.0375, 0.2461, 0.0995], ["O", "8f", 0.1798, 0.4838, 0.3771]], "relaxed_in": "r²SCAN+U (U = 1.7 eV on Mn)", "starting_structure": "a calculated one from the Materials Project"}, "ground_state": {"method": "r²SCAN+U", "program": "dft", "energy_above_hull_meV_per_atom": 21, "magnetic_order": "antiferromagnetic"}, "notes_on_the_results": {"notes": ["Every transition is moved up by 1.20 eV, which makes the least direct gap 2.10 eV, as in HSE06. The band gap in HSE06 is 1.99 eV, and without phonons nothing is absorbed between the two.", "The transition across r²SCAN+U's least direct gap is weak: its Kane energy 2|p|²/m is 0.14 eV, as a mean over polarisations. No transition at that point up to 3.0 eV higher has a mean Kane energy of 1 eV. But absorption is strong just above that gap, so the transition across the least direct gap doesn't describe the edge.", "The polarisations' onsets lie close together: their spread, from where one reaches 1 per μm to where all do, is 0.05 eV.", "Up to 9 eV, the mean ε₂, smoothed by 0.1 eV, has peaks of 2.2 at 2.2 eV, 2.2 at 4.7 eV, 2.0 at 7.1 eV and 2.0 at 8.3 eV.", "Light of 589 nm lies above the direct gap, so the index there is the real part of a complex one, which we haven't tested and which can change fast with the wavelength. The mean index doesn't rise from 656 nm to 486, where it is 2.15 and 1.62, so it has no Abbe number.", "The mean indices, the absorption, its onsets and the efficiency are from n and k averaged over the three principal polarisations, whose permittivities are the eigenvalues of the complex tensor. The electronic permittivity is the mean of those eigenvalues in the static limit, and so needn't be the mean index squared. At 589 nm the three polarisations have indices of 1.91, 2.38 and 3.25, and coefficients 4πk/λ of 0.18, 0.17 and 8.0 per μm. Where the polarisations differ much, a real film or powder can be far from their mean, depending on its grains' size and orientation.", "Sunlight (AM1.5G) offers 14.8 mA/cm² above the band gap of 1.99 eV, of which a film 500 nm thick on a mirror, with no reflection at its front, absorbs 12.1 by direct transitions. With only the radiative loss of a perfect absorber with that gap, a film's efficiency would be 18.8%. That is as uncertain as the absorption near the edge.", "The shift exceeds the gap that it corrects, so the strength of the absorption near the edge is uncertain. Where that absorption is strong, the index is uncertain too, even at long wavelengths. In a magnet one shift for all transitions is crude, and those within an ion's own shell, which colour many such crystals, are missing. Its magnetic order, with its orbitals, has less symmetry than the given structure, and so adds to any difference between polarisations. Domains, or warmth, would average that part out.", "The remaining notes are on the crystal's structure and ground state.", "Another structure of this formula, one from the Materials Project in space group P-1, lies 20 meV per atom below the crystal.", "In rougher runs, whose k-points may differ, another magnetic order lies only 1.6 meV per Mn below the one that is given, and has a gap in r²SCAN+U that is about 0.3 eV wider.", "In its magnetic order, a distortion shifts atoms by up to 0.01 Å, which is averaged out in the structure that is given."]}, "run_times": {"this_property": ["HSE06 single point with band energies (32 atoms, 18 k-points, bands at 4 k-points, spin-polarised): 1.7 min on 16 vCPUs (AMD EPYC).", "r²SCAN+U single point with independent-particle optics (32 atoms, 100 k-points, 50-point k-mesh for the optics, 255 bands, k·p interpolation between the k-points, spin-polarised): 3.1 min on 16 vCPUs (AMD EPYC).", "r²SCAN+U single point with independent-particle optics (32 atoms, 100 k-points, 1 k-point for the optics, 80 empty bands, spin-polarised): 3.1 min on 16 vCPUs (AMD EPYC).", "Together these used 2.1 vCPU-hours."]}}